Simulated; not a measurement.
{"formula": "KNiAsCl6", "space_group": "P312", "property": "band gap", "method": {"name": "HSE06, without phonons or spin–orbit coupling", "program": "dft", "known_error": "In our tests on 44 magnetic insulators of 3d metals, HSE06 missed the measured gap, mostly an edge of absorption, by 0.7 eV on average, and was usually too wide."}, "notes": ["The least direct gap is taken within one spin.", "HSE06's band edges were sought on its k-mesh, at points where the ground state's bands lie at or near their edges, and where its own levels pointed to a narrower gap. So a place that symmetry doesn't fix is usually taken from those bands, and is only rough.", "Excitations within a partly filled d shell can absorb light far below this gap.", "Coordinates of k are in the reciprocal axes of the conventional cell.", "The remaining notes are on the crystal's structure and ground state.", "r²SCAN+U+rVV10 can choose the wrong magnetic order, or give one to a crystal that really has none."], "caution": "The crystal's structure or ground state is in some doubt; see the notes after the results.", "structure": {"cell": {"a": 6.345, "c": 6.815}, "sites": [["K", "1a", 0, 0, 0], ["Ni", "1d", "1/3", "2/3", 0.5], ["As", "1f", "2/3", "1/3", 0.5], ["Cl", "6l", 0.0106, 0.3722, 0.7058]], "relaxed_in": "r²SCAN+U+rVV10 (U = 2.4 eV on Ni)", "starting_structure": "a calculated one from the Alexandria database"}, "values": {"band_gap_eV": 3.76, "gap_type": "indirect", "valence_top_at": "near k = (0.19, 0, 0.5)", "conduction_bottom_at": "near k = (0.65, −0.32, 0.34)", "least_direct_gap_eV": 3.81, "least_direct_gap_at": "near k = (0.29, 0.05, 0.5)", "sizes_of_the_largest_moments_within_atomic_spheres_μB": {"Ni": 1.7}}, "ground_state": {"method": "r²SCAN+U+rVV10", "program": "dft", "energy_above_hull_meV_per_atom": 57, "band_gap_eV": 2.89, "magnetic_order": "ferromagnetic", "kind_of_order_is_decided_in_this_method": false}, "notes_on_the_results": {"notes": ["Both edges belong to the minority spin.", "The remaining notes are on the crystal's structure and ground state.", "The magnetic order is undecided, since the lowest states are too close to rank with confidence."]}, "run_times": {"this_property": ["HSE06 single point with band energies (9 atoms, 48 k-points, bands at 5 k-points, spin-polarised): 69 s on 16 vCPUs (Intel Xeon)."]}}